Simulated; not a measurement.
{"formula": "NbP2", "space_group": "C2/m", "property": "surface energy and work function", "of": {"face": "(0 0 1)", "terminations": ["Nb, with P at 0.67 Å beneath it as cut", "P, with P at 0.35 Å beneath it as cut"]}, "method": {"name": "r²SCAN on a slab", "program": "dft", "known_error": "In our r²SCAN tests, work functions were 0.2 eV too low on average and up to 0.7 (37 faces of 16 crystals), and five elements' mean surface energies within 21% of measurement; compounds' are untested."}, "notes": ["The surface stress is rough: in our test on one face of a metal, it went from 0.8 to 1.9 N/m with the mesh and the thickness.", "The cut breaks 20.5 Nb–P (2.58 Å) bonds per nm², for the two new faces together.", "The slab's two sides differ, so its energy and stress are their means, and any pair of numbers is in the order of the terminations.", "The slab is bare and stoichiometric. A learned potential (PET-OMat) chose its cut and starting positions, from which r²SCAN relaxed it, with its middle held. A reconstruction may have been missed, and no other thickness was tried."], "caution": "Some of these results are doubtful; see the notes after them.", "structure": {"cell": {"a": 8.874, "b": 3.294, "c": 7.558, "beta": 119.06}, "sites": [["Nb", "4i", 0.1598, 0, 0.2008], ["P", "4i", 0.1332, 0, 0.5265], ["P", "4i", 0.4032, 0, 0.0988]], "relaxed_in": "r²SCAN", "starting_structure": "a calculated one from the Materials Project", "slab": {"atoms": 12, "thickness_A": 13.2, "surface_cell": {"a": 3.29, "b": 4.73, "gamma": 110.4}}}, "values": {"mean_surface_energy_J_per_m2": 1.73, "work_function_eV": [3.9, 5.02], "mean_tensile_surface_stress_averaged_over_directions_N_per_m": 0.9, "outer_atoms_move_out_from_slab_middle_A": [{"Nb": -0.62}, {"P": 0.25}]}, "ground_state": {"method": "r²SCAN", "program": "dft", "energy_above_hull_meV_per_atom": 0, "magnetic_order": "none"}, "notes_on_the_results": {"notes": ["Relaxing moves Nb atoms by up to 1.2 Å, so the values are of a face that has rearranged, and may no longer end as it was cut.", "Another cut of this face gives 1.71 J/m², as the mean of its two sides."]}, "run_times": {"this_property": ["The learned potential PET-OMat, first guess at the structure, which DFT may not use (6 atoms): 8 s on 4 vCPUs (AMD EPYC).", "The learned potential PET-OMat, screening and relaxations of candidate slabs, 3 runs (at most 112 atoms): from 28 s (1 face) to 3.6 min (13 faces) on 16 vCPUs, summing to 4.5 min.", "r²SCAN relaxation in a fixed cell, 4 runs (cell with vacuum): from 16 s (12 atoms, 121 k-points, 6 steps) to 38 s (24 atoms, 55 k-points, 9 steps) on 16 vCPUs (AMD EPYC), summing to 1.9 min.", "r²SCAN single point, 8 runs: from 16 s (6 atoms, 2,261 k-points) to 32 s (24 atoms, 119 k-points, cell with vacuum) on 16 vCPUs (AMD EPYC), summing to 3.0 min.", "Together these used 2.5 vCPU-hours.", "These runs were for 4 cuts of its faces together."]}}